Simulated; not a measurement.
{"formula": "Cs2Mn3S4", "space_group": "Ibam", "property": "refractive index and optical absorption", "method": {"name": "r²SCAN+rVV10 by independent particles, moved to HSE06's gap, without excitons, local fields, phonons or spin–orbit coupling", "program": "dft", "known_error": "We have no test on magnets, and in our tests on 54 other crystals with direct gaps over 1.2 eV, it missed the refractive index measured below the gap by 3% on average."}, "notes": ["In a magnet one shift for all transitions is crude, and those within an ion's own shell, which colour many such crystals, are missing.", "The onsets share the error of HSE06's gap. In our tests on eight chalcogenides of divalent manganese, HSE06 missed the measured gap by 0.3 eV on average, and was about 1 eV too narrow in the one oxide.", "The remaining notes are on the crystal's structure and ground state.", "Without a U, the gap in r²SCAN+rVV10 of a compound with moments on an open d shell can be several times too narrow.", "r²SCAN+rVV10 can choose the wrong magnetic order, or give one to a crystal that really has none."], "caution": "The crystal's structure or ground state is in some doubt; see the notes after the results.", "structure": {"cell": {"a": 5.802, "b": 11.371, "c": 14.058}, "sites": [["Cs", "8j", 0.2331, 0.3797, 0], ["Mn", "4a", 0, 0, 0.25], ["Mn", "8g", 0, 0.262, 0.25], ["S", "16k", 0.2263, 0.1329, 0.1543]], "relaxed_in": "r²SCAN+rVV10", "starting_structure": "a measured one from the Crystallography Open Database"}, "values": {"refractive_index_at_long_wavelengths": 2.12, "electronic_permittivity": 4.49, "refractive_index_at_589_nm": 2.2, "refractive_index_at_589_nm_by_polarisation": {"along a": 2.25, "along b": 2.24, "along c": 2.13}, "birefringence_at_long_wavelengths": 0.094, "birefringence_at_589_nm": 0.118, "abbe_number": 17, "onset_of_direct_absorption_at_1_per_μm_eV": 3.61, "onset_above_band_gap_eV": 0.19, "onset_of_direct_absorption_at_10_per_μm_eV": 4.06, "direct_absorption_at_589_nm_per_μm": 0, "efficiency_of_an_ideal_solar_cell_0.5_μm_thick_by_direct_absorption_percent": 0.9}, "ground_state": {"method": "r²SCAN+rVV10", "program": "dft", "energy_above_hull_meV_per_atom": 0, "magnetic_order": "antiferromagnetic"}, "notes_on_the_results": {"notes": ["Every transition is moved up by 1.24 eV, which makes the least direct gap 3.55 eV, as in HSE06. The band gap in HSE06 is 3.41 eV, and without phonons nothing is absorbed between the two.", "The transition across r²SCAN+rVV10's least direct gap, at Γ, is weak: its Kane energy 2|p|²/m is 0.17 eV, as a mean over polarisations (0.51 along a, 0.00 along b and 0.00 along c). That is summed over the 2 transitions within about 0.03 eV of the lowest. The first transition at that point whose mean Kane energy is 1 eV or more lies 0.84 eV higher.", "Some polarisation reaches 1 per μm at 3.56 eV, and at 3.70 eV all of them do, a spread of 0.14 eV. By axis, it is first reached at 3.56 eV along a, 3.68 eV along b and 3.70 eV along c.", "Up to 11 eV, the mean ε₂, smoothed, has peaks of 4.4 at 5.4 eV and 5.2 at 8.2 eV.", "The remaining notes are on the crystal's structure and ground state.", "Only estimates put some other structures of this formula higher, so one may still be lower. They rest partly on a stored DFT result in the DFT code's r²SCAN, shifted by a fit to the scale of the DFT code's r²SCAN+rVV10, and partly on a structure that a learned potential relaxed, and DFT didn't."]}, "run_times": {"this_property": ["HSE06 single point with band energies (18 atoms, 24 k-points, bands at 1 k-point, spin-polarised): 1.8 min on 16 vCPUs (AMD EPYC).", "r²SCAN+rVV10 single point with independent-particle optics, 2 runs (18 atoms, 80 k-points, spin-polarised): 66 s (1 k-point for the optics, 62 empty bands) and 34 min (114 empty bands) on 16 vCPUs (AMD EPYC).", "Together these used 9.7 vCPU-hours."]}}